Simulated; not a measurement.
{"formula": "Sr3ZnPdO6", "space_group": "R-3c", "property": "point defect", "of": {"defect": "Pd on Zn's site"}, "method": {"name": "r²SCAN supercell at one k-point, searched from several starting structures in PBEsol, corrected for its size, and set against HSE06's band edges", "program": "VASP 6.6.1, with our DFT code for the band edges and the permittivity, and pydefect 0.10.1 for the correction"}, "notes": ["Charges from +4 to −2 were calculated, in a supercell of 66 atoms whose images lie 9.6 Å apart. There, at one mean-value k-point, away from Γ, VASP relaxed 28 defect structures with PBEsol, and then, with r²SCAN, the best at each charge that the defect held. A relaxation stops, often at its first step in the second functional, once it is predicted to gain under 4 meV more in the first or 8 meV in the second, and that gain is counted. One that runs out of steps may have up to 50 meV left. The size correction (after Kumagai and Oba) uses a static permittivity of 13.1 to 14.1 by axis.", "Each charge's spin was chosen at a k-point that splits degenerate levels, and in PBEsol unless another came close there, so a higher one may be the true one. Only the nearest neighbours are listed, so longer bonds may be left out.", "The remaining notes are on the crystal's structure and ground state.", "The gap of an oxide of Zn, Cd, In or tetravalent Sn in r²SCAN is often half the real one."], "caution": "Some of these results are doubtful; see the notes after them.", "structure": {"cell": {"a": 9.607, "c": 11.12}, "sites": [["Sr", "18e", 0.3658, 0, 0.25], ["Zn", "6a", 0, 0, 0.25], ["Pd", "6b", 0, 0, 0], ["O", "36f", 0.0211, 0.1731, 0.3871]], "relaxed_in": "r²SCAN", "starting_structure": "a guess, made by putting other elements into another crystal's structure, and relaxing or resizing it with learned potentials"}, "values": {"stable_charges": null, "transition_levels": null, "formation_energy_with_fermi_level_at_valence_band_top_eV": null, "formation_energy_with_fermi_level_in_mid_gap_eV": null}, "ground_state": {"method": "r²SCAN", "program": "our DFT code", "energy_above_hull_meV_per_atom": 0, "magnetic_order": "none"}, "notes_on_the_results": {"notes": ["The band edges are HSE06's, by our DFT code, 3.8 eV apart. Aligned by the mean electrostatic potential, HSE06's valence-band top lies 0.95 eV below r²SCAN's, and its conduction-band bottom 0.44 eV above r²SCAN's, whose gap is 2.43 eV with the supercell's settings. Unless it is said below, a deep level stays put while those edges move, so its depth changes by that edge's shift.", "The defect's levels aren't settled, since at a charge of −2 a run didn't finish or didn't settle.", "The study goes on without counting those runs of the defect, so none of the numbers below is settled. As the Fermi level rises through the gap, the defect's charge goes from +2 to +1, then 0, then −2. (+2/+1) lies 0.87 eV above the valence-band top and 2.95 eV below the conduction-band bottom. (+1/0) lies 1.01 eV above the valence-band top and 2.82 eV below the conduction-band bottom. (0/−2) lies 3.22 eV above the valence-band top and 0.61 eV below the conduction-band bottom. It takes more than one electron at once, but there the charge −1 lies 0.02 eV higher, so near that a negative U isn't shown.", "At a charge of +2, it has 6 O at 2.08 Å, where Zn had 6 O at 2.19 Å. At a charge of +1, with one unpaired electron and 37% of the atoms' spin on one Pd, it has 4 O at 2.03 Å, where Zn had 6 O at 2.19 Å (of which 2 O are now 2.75 Å away), and lies 0.5 Å off the site. At a charge of 0, it has 4 O at 2.05 Å, where Zn had 6 O at 2.19 Å (of which 2 O are now 2.95 Å away), and lies 0.7 Å off the site. At a charge of −2, with two unpaired electrons and 57% of the atoms' spin on two Pd, it has 4 O at 2.06 Å, where Zn had 6 O at 2.19 Å (of which 2 O are now 3.01 Å away), and lies 0.8 Å off the site.", "Formation energy, not settled: 0.30 eV with the Fermi level in mid-gap (−1.58 eV at the valence-band top and −0.92 eV at the conduction-band bottom), under the conditions of growth that favour the defect most, with chemical potentials, counted from the elements at 0 K, of −0.35 eV for Pd and −2.22 eV for Zn, in equilibrium with O₂ gas at 1000 K and 1 bar, solid Sr₂PdO₃ from the Materials Project and solid SrPd₃O₄ from the Materials Project. Under the conditions that favour it least, it costs 0.48 eV more. Where the energy is below zero, the defect would form until it had moved the Fermi level.", "At a charge of +1 the defect can capture an electron from the conduction-band bottom, which frees 2.82 eV. Its luminescence isn't settled, since its levels aren't, so these numbers are only for information. The atoms then move, by 2.1 amu^½ Å in mass-weighted distance, and give 0.58 eV to phonons, so the emission peaks at 2.23 eV. Of that relaxation, 0.28 eV is the correction for the cell's size, mostly for the ions' polarisation beyond it. The motion and its forces are only those within the cell. By the forces that set off that motion, the phonons' mean energy is 46 meV, and so the Huang–Rhys factor is 13. That makes the band 0.39 eV wide at half its height in the cold, and 0.46 eV at 300 K. The two states' parabolas cross 2.1 eV up, which is the classical barrier to capture without light. Any error in HSE06's gap passes into these energies.", "At a charge of −2 at least one starting structure didn't settle, or rearranged the whole cell, and is left out. Where Pd has a partly filled d or f shell, its levels are less sure, since r²SCAN misplaces such a shell. This method has missed carriers that trap themselves on low-spin Co in its oxides, so it may miss one on Pd here, and a level near a band edge may in truth be deeper."], "on_the_method": {"known_error": "This sort of defect wasn't checked systematically, but donors' levels deeper than 0.1 eV were 0.4 eV from measured ones on average, and anion vacancies' 0.6 eV; formation energies were 0.5 eV off for Schottky and Frenkel pairs, nearly all in halides, and a like calculation of neutral oxygen vacancies was 0.8 eV off."}}, "run_times": {"this_property": ["Our DFT code, r²SCAN single point (22 atoms, 32 k-points): 18 s on 4 vCPUs (Intel Xeon).", "Our DFT code, HSE06 single point with band energies (22 atoms, 32 k-points, bands at 1 k-point): 82 s on 16 vCPUs (Intel Xeon).", "Our DFT code, r²SCAN single point with band energies (22 atoms, 80 k-points, bands at 4 k-points): 24 s on 4 vCPUs (Intel Xeon).", "Our DFT code, r²SCAN DFPT Γ-point phonons, permittivity and Born charges with their ground state (22 atoms, 54 k-points, further k-points of its own for the field's response): 45 s on 16 vCPUs (AMD EPYC).", "pydefect, finite-size charge corrections, 29 runs: 2 to 4 s each on 4 vCPUs, summing to 79 s.", "Its runs, timed or not, include those on the perfect crystal, and any on an element, but not those behind its hull of competing phases."]}}